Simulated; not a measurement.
{"material": "amorphous SiO₂/largely crystalline HfO₂ with an oxide layer of Sn, at 3.6×10¹⁴ cations/cm²", "family": "thinner and thicker dipole layers between amorphous silica and largely crystalline hafnia", "design": {"dopant": "Sn", "codopant": null, "share": 50, "cations": 4}, "added_cations_1e14_per_cm2": {"Sn": 3.63}, "method": "Learned potentials made this structure. NEP89 quenched the two films, and PET-MAD relaxed them, and then, with every mass set to 25 u, melted the middle of the stack at 5000 K, held it at 3200 K for 4.5 ps, cooled it to 1400 K in 9 ps and then to 100 K, and relaxed it. r²SCAN at 500 eV (PAW, Γ point, dipole correction) then relaxed it for up to 12 steps, towards 0.12 eV/Å. Atoms tagged 0 stayed where the potentials put them, and those tagged 2 moved as one body. The undoped stacks' and crystalline oxides' values were calculated beforehand in the DFT code, with the same PAW files. A threshold shift is the vacuum step of a blank, which is the same stack with a layer of HfO₂, less this stack's. The blank's layer has as many cations as this one. What HSE06 adds to the blank is taken from a blank with eight. No cell was tested for whether bonds still join the silica to the hafnia.", "check_against_measurements": "At this dose the method failed its check. With La, Al and Y, mean shifts from the blank were 0.165 V off, where predicting no shift gives 0.166, though the three came out in the measured order. From the stack with no layer, which wasn't the check's zero, they were 0.05 V off. The measured values were interpolated or scaled from other doses, and the other elements and quantities are unchecked at this one. No measured shift was compared for Sn.", "limits": "There is no silicon channel, gate metal or fixed charge, and the layer was put at the interface by hand. The potentials have no explicit long-range electrostatics. PET-MAD's energies favour large dipoles more than r²SCAN's do, so it probably exaggerates differences between layers. The slab's free faces can set its gap. The melt's height is fixed by an assumed volume for each oxide, which the added thickness mostly repeats.", "note": "This is one small glass. Its step scatters from glass to glass by 0.6 to 1.2 V, depending on the layer, so only the mean of many is a prediction. A state's shares are as the DFT code divides it among the atoms, and another division would give other shares.", "zero_of_the_shifts": "The blank only adds HfO₂ to HfO₂, which should shift nothing, yet its vacuum step lies 0.21 ± 0.05 V from that of the stack with no layer, for an unknown cause. So the zero of these shifts is unsure by about that much, and those from the blank were mostly more negative than the measured ones. This layer's mean shift is negative from the blank and positive from the stack with no layer, so the calculation doesn't show which way it moves a threshold.", "threshold_shift_of_all_cells_V": {"mean": -0.082, "standard_error": 0.066, "cells": 118, "mean_from_the_stack_with_no_layer": 0.111}, "r2SCAN": {"vacuum_step_hafnia_less_silica_eV": -0.334, "slab_gap_eV": 2.274, "highest_filled_state_shares": {"Si": 0.0, "O": 0.95, "Hf": 0.05, "Sn": 0.0}, "lowest_empty_state_shares": {"Si": 0.02, "O": 0.57, "Hf": 0.06, "Sn": 0.35}, "threshold_shift_V": -0.268, "largest_force_left_eV_per_angstrom": 0.055, "dopants": {"Sn": {"effective_coordination_number": 4.74, "oxygen_bond_angstrom": 2.018, "share_of_its_oxygens_on_Si": 0.37, "share_of_its_oxygens_on_Hf": 0.74}}, "Si_O_Si_bridges": 44, "oxygens_on_one_Si": 8, "O_O_bonds": 0}, "structure_from_the_learned_potentials": {"cell_angstrom": [10.5, 10.5, 28.0], "elements": "Si Si O O O O O Si O O Si O O O Si O O O Si O O Si Si O O O O Si O O O O Si O Si O Si O Si O O O O O Si O Si Si Si O O Si Si O O O O O O Si O O O O O Si O Si Si O Si O O O O Hf O Hf Hf Hf O O O O O O Hf Hf Hf O O O Hf Hf Hf O O O O O Hf O O O O Hf Hf O O Hf O Hf O O O Hf Hf O O O Hf Hf O O Hf O Hf Hf O Hf O Hf O O O O O O O O O O O O O O O Sn Sn Sn O O O O O Sn", "tags": "000111010100000011001001000110110001111011011111100000000101101100010110222122122112112112122112112122221111222212121212121111222122111111112222111111111111", "positions_angstrom": [[7.484, 8.54, 6.234], [7.099, 0.85, 6.222], [1.597, 6.34, 5.891], [5.555, 0.257, 12.072], [3.73, 0.984, 14.703], [8.286, 9.953, 11.709], [4.735, 9.194, 8.9], [1.772, 9.342, 11.613], [6.748, 2.186, 5.356], [0.421, 10.135, 11.241], [2.865, 2.581, 6.359], [6.34, 3.605, 7.466], [8.898, 7.745, 6.28], [1.711, 3.65, 5.922], [1.023, 4.974, 6.533], [5.766, 0.5, 7.122], [1.101, 6.031, 15.249], [9.741, 3.116, 11.553], [5.43, 6.338, 5.997], [4.28, 2.982, 5.719], [5.979, 2.655, 11.101], [6.027, 9.98, 8.372], [9.657, 0.68, 8.052], [10.261, 5.705, 12.475], [5.428, 6.012, 7.612], [2.886, 7.628, 7.848], [1.308, 4.886, 8.135], [5.369, 4.126, 10.797], [1.25, 6.371, 10.439], [9.919, 5.189, 6.341], [6.425, 0.438, 9.621], [9.469, 1.016, 16.775], [6.574, 5.019, 8.249], [10.076, 2.051, 8.847], [5.82, 3.424, 5.926], [1.581, 2.833, 10.207], [5.468, 1.155, 10.74], [7.028, 0.588, 16.942], [0.298, 6.949, 11.619], [6.456, 7.503, 5.568], [3.918, 1.366, 10.182], [9.961, 4.606, 9.673], [7.07, 8.876, 7.782], [1.244, 7.979, 12.525], [6.502, 5.85, 12.81], [6.419, 4.876, 9.817], [9.266, 4.372, 12.523], [3.443, 10.078, 14.01], [9.486, 9.515, 10.741], [3.097, 2.569, 7.958], [2.08, 8.963, 5.762], [1.762, 10.338, 6.593], [2.645, 7.499, 6.244], [8.332, 1.097, 7.242], [2.472, 10.2, 8.036], [7.482, 9.965, 5.422], [10.321, 6.966, 8.292], [2.551, 8.836, 10.29], [4.007, 6.961, 5.554], [0.48, 5.764, 9.168], [2.653, 10.212, 12.607], [2.395, 1.121, 5.838], [9.359, 10.03, 9.195], [3.93, 3.964, 10.07], [0.201, 0.15, 6.922], [9.241, 6.435, 7.171], [7.943, 5.784, 7.862], [10.467, 3.082, 10.061], [3.154, 8.936, 8.77], [9.655, 7.877, 10.929], [3.083, 2.659, 9.58], [5.884, 4.93, 5.27], [5.631, 4.151, 20.714], [5.633, 7.652, 20.707], [8.158, 0.658, 20.908], [0.14, 7.722, 18.599], [8.155, 7.656, 20.905], [4.374, 0.651, 22.291], [5.707, 0.428, 18.574], [9.624, 4.154, 22.303], [2.904, 7.648, 20.898], [7.182, 9.064, 14.789], [6.545, 6.923, 16.743], [0.384, 0.664, 20.71], [1.544, 4.099, 17.031], [1.634, 5.934, 18.924], [4.376, 4.149, 22.297], [8.188, 5.859, 17.544], [0.257, 0.796, 18.519], [5.664, 2.403, 22.671], [10.0, 9.312, 15.065], [0.38, 4.152, 20.72], [9.624, 7.655, 22.292], [5.469, 7.846, 15.208], [0.286, 4.08, 18.681], [3.225, 2.397, 22.726], [6.836, 9.252, 18.94], [6.264, 5.855, 14.432], [0.416, 9.406, 22.654], [3.958, 3.781, 16.28], [1.792, 9.402, 21.187], [0.382, 7.65, 20.709], [2.908, 0.654, 20.901], [3.225, 9.399, 22.712], [9.647, 5.892, 18.918], [2.984, 9.657, 17.552], [8.004, 2.366, 17.441], [9.455, 2.471, 18.844], [8.474, 5.91, 22.725], [9.628, 0.655, 22.295], [5.635, 0.662, 20.712], [1.788, 2.402, 21.2], [9.251, 7.505, 16.946], [5.664, 9.402, 22.659], [1.487, 2.707, 14.796], [7.04, 5.904, 21.196], [2.867, 2.112, 16.099], [8.156, 4.155, 20.917], [6.963, 6.173, 19.076], [3.226, 5.904, 22.723], [5.522, 7.66, 18.605], [7.043, 9.406, 21.195], [1.485, 2.427, 19.096], [9.61, 9.513, 18.344], [8.617, 9.667, 16.51], [6.772, 2.15, 18.988], [4.373, 7.649, 22.286], [1.788, 5.899, 21.199], [8.477, 9.405, 22.723], [2.604, 5.844, 17.087], [0.414, 5.906, 22.671], [7.04, 2.405, 21.202], [1.526, 9.454, 19.044], [1.666, 7.802, 17.079], [4.742, 8.737, 16.796], [4.231, 9.312, 19.082], [3.965, 6.441, 15.521], [4.732, 9.09, 13.781], [4.09, 0.93, 17.492], [1.638, 0.665, 17.024], [8.476, 2.404, 22.73], [5.664, 5.903, 22.663], [0.416, 2.401, 22.674], [2.904, 4.15, 20.914], [2.535, 9.207, 15.089], [5.247, 5.072, 12.106], [9.478, 4.191, 16.906], [0.918, 8.02, 15.118], [0.292, 4.132, 15.315], [5.391, 5.086, 16.245], [7.787, 4.987, 12.298], [4.361, 5.994, 18.018], [7.012, 4.152, 16.861], [6.567, 7.424, 12.423], [9.309, 3.896, 14.06], [6.752, 9.377, 12.813]]}, "structure_after_r2SCAN": {"cell_angstrom": [10.5, 10.5, 28.0], "elements": "Si Si O O O O O Si O O Si O O O Si O O O Si O O Si Si O O O O Si O O O O Si O Si O Si O Si O O O O O Si O Si Si Si O O Si Si O O O O O O Si O O O O O Si O Si Si O Si O O O O Hf O Hf Hf Hf O O O O O O Hf Hf Hf O O O Hf Hf Hf O O O O O Hf O O O O Hf Hf O O Hf O Hf O O O Hf Hf O O O Hf Hf O O Hf O Hf Hf O Hf O Hf O O O O O O O O O O O O O O O Sn Sn Sn O O O O O Sn", "tags": "000111010100000011001001000110110001111011011111100000000101101100010110222122122112112112122112112122221111222212121212121111222122111111112222111111111111", "positions_angstrom": [[7.484, 8.54, 6.234], [7.099, 0.85, 6.222], [1.597, 6.34, 5.891], [5.642, 0.185, 12.042], [3.981, 0.782, 14.669], [8.359, 9.941, 11.684], [4.735, 9.194, 8.9], [1.851, 9.296, 11.631], [6.748, 2.186, 5.356], [0.509, 10.115, 11.272], [2.865, 2.581, 6.359], [6.34, 3.605, 7.466], [8.898, 7.745, 6.28], [1.711, 3.65, 5.922], [1.023, 4.974, 6.533], [5.766, 0.5, 7.122], [1.408, 5.808, 15.122], [9.87, 3.047, 11.548], [5.43, 6.338, 5.997], [4.28, 2.982, 5.719], [6.029, 2.615, 11.105], [6.027, 9.98, 8.372], [9.657, 0.68, 8.052], [10.355, 5.672, 12.454], [5.428, 6.012, 7.612], [2.886, 7.628, 7.848], [1.308, 4.886, 8.135], [5.424, 4.084, 10.799], [1.299, 6.341, 10.408], [9.919, 5.189, 6.341], [6.467, 0.429, 9.602], [9.802, 0.774, 16.666], [6.574, 5.019, 8.249], [10.076, 2.051, 8.847], [5.82, 3.424, 5.926], [1.634, 2.811, 10.179], [5.516, 1.119, 10.743], [7.348, 0.402, 16.802], [0.379, 6.922, 11.609], [6.456, 7.503, 5.568], [3.97, 1.34, 10.171], [9.984, 4.584, 9.683], [7.07, 8.876, 7.782], [1.35, 7.916, 12.504], [6.68, 5.73, 12.756], [6.454, 4.85, 9.811], [9.414, 4.305, 12.506], [3.646, 9.898, 13.964], [9.58, 9.507, 10.745], [3.097, 2.569, 7.958], [2.08, 8.963, 5.762], [1.762, 10.338, 6.593], [2.645, 7.499, 6.244], [8.332, 1.097, 7.242], [2.472, 10.2, 8.036], [7.482, 9.965, 5.422], [10.321, 6.966, 8.292], [2.567, 8.795, 10.273], [4.007, 6.961, 5.554], [0.479, 5.756, 9.166], [2.82, 10.102, 12.587], [2.395, 1.121, 5.838], [9.43, 10.021, 9.198], [3.985, 3.935, 10.075], [0.201, 0.15, 6.922], [9.241, 6.435, 7.171], [7.943, 5.784, 7.862], [10.526, 3.061, 10.044], [3.154, 8.936, 8.77], [9.743, 7.869, 10.935], [3.137, 2.636, 9.577], [5.884, 4.93, 5.27], [6.031, 3.912, 20.577], [6.033, 7.412, 20.57], [8.559, 0.418, 20.771], [0.497, 7.488, 18.492], [8.556, 7.416, 20.768], [4.774, 0.412, 22.154], [6.058, 0.216, 18.443], [10.024, 3.914, 22.166], [3.304, 7.409, 20.761], [7.422, 8.949, 14.704], [6.9, 6.745, 16.621], [0.784, 0.425, 20.573], [1.896, 3.859, 16.886], [2.009, 5.686, 18.796], [4.776, 3.91, 22.16], [8.549, 5.643, 17.41], [0.6, 0.558, 18.405], [6.064, 2.164, 22.534], [10.252, 9.08, 14.947], [0.78, 3.912, 20.583], [10.025, 7.415, 22.155], [5.78, 7.627, 15.089], [0.655, 3.836, 18.56], [3.625, 2.158, 22.589], [7.22, 9.025, 18.74], [6.569, 5.644, 14.376], [0.816, 9.166, 22.517], [4.311, 3.566, 16.157], [2.193, 9.162, 21.05], [0.782, 7.411, 20.572], [3.308, 0.415, 20.764], [3.626, 9.16, 22.575], [10.013, 5.657, 18.775], [3.336, 9.448, 17.439], [8.356, 2.152, 17.316], [9.826, 2.24, 18.716], [8.875, 5.67, 22.588], [10.028, 0.416, 22.158], [6.035, 0.422, 20.575], [2.189, 2.162, 21.063], [9.617, 7.28, 16.806], [6.064, 9.163, 22.522], [1.765, 2.472, 14.686], [7.441, 5.664, 21.059], [3.149, 1.935, 16.06], [8.556, 3.915, 20.78], [7.338, 5.952, 18.936], [3.626, 5.665, 22.586], [5.889, 7.449, 18.484], [7.443, 9.166, 21.058], [1.87, 2.195, 18.938], [9.971, 9.274, 18.232], [8.913, 9.457, 16.434], [7.15, 1.924, 18.862], [4.773, 7.409, 22.149], [2.188, 5.659, 21.062], [8.877, 9.165, 22.586], [2.949, 5.61, 16.954], [0.815, 5.667, 22.534], [7.44, 2.166, 21.065], [1.896, 9.208, 18.918], [1.993, 7.549, 16.969], [5.049, 8.506, 16.667], [4.612, 9.094, 18.958], [4.278, 6.227, 15.412], [4.943, 8.922, 13.711], [4.413, 0.731, 17.409], [1.961, 0.426, 16.906], [8.877, 2.164, 22.593], [6.064, 5.663, 22.526], [0.816, 2.162, 22.537], [3.305, 3.911, 20.777], [2.768, 8.982, 15.01], [5.359, 5.023, 12.108], [9.829, 3.95, 16.795], [1.158, 7.789, 15.07], [0.602, 3.918, 15.192], [5.725, 4.886, 16.173], [7.928, 4.851, 12.207], [4.721, 5.77, 17.888], [7.357, 3.947, 16.732], [6.734, 7.321, 12.446], [9.526, 3.825, 14.032], [6.864, 9.312, 12.79]]}, "run_times": ["melt and quench of 2 cells with the learned potential PET-MAD, 64 runs (156 atoms): 2,024 to 5,084 s each on 4 vCPUs (AMD EPYC, Intel Xeon).", "r²SCAN relaxation, 128 runs (156 atoms): 91 to 918 s each on 16 vCPUs (AMD EPYC, Intel Xeon).", "HSE06 single point, 4 runs (156 atoms): 401 to 711 s each on 16 vCPUs (AMD EPYC, Intel Xeon)."]}